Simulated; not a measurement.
{"formula": "BaTiO3", "space_group": "P4mm", "property": "point defect", "of": {"defect": "W on Ti's site"}, "method": {"name": "HSE06 supercell at one k-point, with the atoms relaxed from where r²SCAN left them after a search in PBEsol, and corrected for its size, with r²SCAN's changes of energy in a larger supercell of 130 atoms", "program": "VASP 6.6.1, with our DFT code for the band gap and the permittivities, and pydefect 0.10.1 for the correction", "known_error": "Twelve levels of V to Ni in five semiconductors, none an oxide or halide, lay 0.2 eV too near the valence band on average and up to 0.75; those tests had no larger supercell, no relaxation in the hybrid and no 4d or 5d guest. This method failed a later check on impurities of many sorts, though it would have passed without the cases in Ge. It missed 11 of 52 measured levels, and we allowed at most a fifth. With each missed one put at a band edge, it was off by 17% of the gap on average, and a guess of mid-gap by 24%. That leaves out 54 more, which it hadn't settled or hadn't been run for. Of the 33 in hosts other than Ge it missed 2, and was off by 9%, against that guess's 24%."}, "notes": ["Each charge's spin was chosen at a k-point that splits degenerate levels, and in PBEsol unless another came close there, so a higher one may be the true one. Only the nearest neighbours are listed, so longer bonds may be left out.", "In such a compound of Ti, HSE06's gap may be too wide as well as too narrow, and the levels' depths err with it.", "Spin–orbit coupling is left out, though it is strong in the 5d shell of W, so any level or spin that involves that shell is less sure.", "The remaining notes are on the crystal's structure and ground state.", "The gap in r²SCAN is typically 20 to 30% too narrow, by our tests."], "caution": "Some of these results are doubtful; see the notes after them.", "structure": {"cell": {"a": 3.972, "c": 4.113}, "sites": [["Ba", "1a", 0, 0, 0], ["Ti", "1b", 0.5, 0.5, 0.4819], ["O", "1b", 0.5, 0.5, 0.0391], ["O", "2c", 0.5, 0, 0.5222]], "relaxed_in": "r²SCAN", "starting_structure": "a measured one from the Crystallography Open Database"}, "values": {"host_band_gap_eV": 3.35, "stable_charges": [2, 1, 0], "further_charges_may_be_stable": true, "transition_levels": [{"charges": "+2/+1", "above_valence_band_eV": 2.89, "below_conduction_band_eV": 0.46}, {"charges": "+1/0", "above_valence_band_eV": null, "below_conduction_band_eV": null}], "capture_of_a_carrier": {"charge_before": 1, "captures": "hole", "zero_phonon_line_eV": 2.89, "relaxation_energy_eV": 0.85, "mean_phonon_energy_meV": 82, "huang_rhys_factor": 10.3, "classical_barrier_to_nonradiative_capture_eV": 1.24, "emission_peak_if_radiative_eV": 2.05, "emission_width_at_300_K_eV": 0.65}}, "ground_state": {"method": "r²SCAN", "program": "our DFT code", "energy_above_hull_meV_per_atom": 0, "magnetic_order": "none"}, "notes_on_the_results": {"notes": ["By its imaginary polar vibration the perfect crystal would distort at 0 K, and these numbers are for the undistorted form.", "Charges from +2 to 0 were calculated, in a supercell of 60 atoms whose images lie 9.8 Å apart. There, at one mean-value k-point, away from Γ, VASP relaxed twelve defect structures with PBEsol, and then, with r²SCAN, the best at each charge that the defect held. A relaxation stops, often at its first step in the second functional, once it is predicted to gain under 4 meV more in the first or 8 meV in the second, and that gain is counted. One that runs out of steps may have up to 50 meV left. The size correction (after Kumagai and Oba) uses a static permittivity taken as 21 to over 200 by axis. In our DFT code's perturbation theory with r²SCAN a polar vibration is imaginary, at 129i cm⁻¹, so the crystal has no static permittivity of its own, and that vibration is taken as real and very soft.", "VASP then relaxed the perfect cell and three of the defect's structures in HSE06, on the same lattice. The perfect cell's atoms moved by up to 0.02 Å, which gained 0.09 eV, and the defect's structures were given the same moves beforehand. The valence-band top is the perfect cell's highest level, moved by r²SCAN's step from its k-point to the true top. The gap of 3.35 eV is HSE06's by our DFT code on r²SCAN's structure, plus the 0.04 eV by which relaxing widened it at the cell's k-point.", "A carrier that is widely spread in r²SCAN isn't shown to be localised in the hybrid. In so small a cell its exchange with itself and the size correction then make its level too deep, so that isn't settled.", "With r²SCAN, VASP also relaxed the states that are stable or nearly so in a larger supercell, of 130 atoms whose images lie 12.6 Å apart, and corrected them likewise. That changed their energies by +0.11 eV at +2 and −0.06 eV at +1. HSE06 wasn't run in that cell, and its energies at those charges are given the same changes. A still larger cell might move a level by up to as much again, either way.", "As the Fermi level rises through the gap, the defect's charge goes from +2 to +1, then 0. (+2/+1) lies 2.89 eV above the valence-band top and 0.46 eV below the conduction-band bottom. (+1/0) isn't settled, and came out 3.22 eV above the valence-band top and 0.13 eV below the conduction-band bottom. No negative state was found to be stable in the gap.", "Counting from the valence-band top, the study from r²SCAN's energies, in HSE06's gap of 3.31 eV on r²SCAN's structure, has (+2/+1) at 3.08 eV; (+1/0) not settled. That study's energy at a charge of +1 isn't plain r²SCAN's, whose self-interaction tends to spread a carrier. The trapped electron's energy is taken from its orbital, as calculated in the same structure without that carrier.", "At a charge of +2, it has 6 O at 1.85 to 2.10 Å, where Ti had 5 O at 1.79 to 2.00 Å. At a charge of +1, with one unpaired electron and 80% of the atoms' spin on one Ti, it has 6 O at 1.89 to 1.96 Å, where Ti had 5 O at 1.79 to 2.00 Å. At a charge of 0, with two unpaired electrons and 78% of the atoms' spin on one Ti and one W, it has 6 O at 1.88 to 2.01 Å, where Ti had 5 O at 1.79 to 2.00 Å.", "The defect's own relaxation in HSE06 gained 0.04 eV at +2, 0.09 eV at +1 and 0.35 eV at 0.", "At a charge of +1 the defect can capture a hole from the valence-band top, which frees 2.89 eV. The atoms then move, by 1.4 amu^½ Å in mass-weighted distance, and give 0.85 eV to phonons, so the emission peaks at 2.05 eV. Of that relaxation, 0.26 eV is the correction for the cell's size, mostly for the ions' polarisation beyond it. The motion and its forces are only those within the cell. By the forces that set off that motion, the phonons' mean energy is 82 meV, and so the Huang–Rhys factor is 10. That makes the band 0.62 eV wide at half its height in the cold, and 0.65 eV at 300 K. The two states' parabolas cross 1.2 eV up, which is the classical barrier to capture without light. Any error in HSE06's gap passes into these energies. Stiff modes rule the phonons' mean energy, so the Huang–Rhys factor is a lower bound. This isn't the light of a transition within W's own d or f shells, which wasn't calculated. In our one test, HSE06 put the emission of C in GaN 0.6 eV too low.", "Where W has a partly filled d or f shell, its levels are less sure, since its starting structures and spins come from semilocal functionals, and a hybrid too can misplace such a shell. No run was made at a negative charge, since the search stops where PBEsol shows no level of the defect's own for more electrons, so such a state isn't ruled out.", "Another form of this crystal is 2 meV per atom lower, so this one may be unstable to a distortion that this supercell can't hold.", "The functionals r²SCAN, HSE06 and DD-RSH-CAM agree that this defect can turn positive (a donor level), and that it is stable at a charge of +2, +1 and 0. A level counts here however deep it is, and needn't dope the crystal. Further charges may be stable in each. The one level that can be compared is (+2/+1): r²SCAN, HSE06 and DD-RSH-CAM put it 93%, 86% and 70% of the way up their gaps, and differ by 23% of the gap. Levels that aren't settled in r²SCAN or HSE06 are left out of this comparison, and the functionals may differ more on those. These results aren't independent: each hybrid starts from r²SCAN's structures and spins and tries no other charge, and r²SCAN takes HSE06's band edges."]}, "run_times": {"this_property": ["Our DFT code, r²SCAN single point (5 atoms, 128 k-points): 5 s on 4 vCPUs (AMD EPYC).", "Our DFT code, HSE06 single point (5 atoms, 128 k-points): 11 s on 16 vCPUs (AMD EPYC).", "Our DFT code, r²SCAN single point with band energies (5 atoms, 250 k-points, bands at 4 k-points): 5 s on 4 vCPUs (AMD EPYC).", "Our DFT code, r²SCAN DFPT Γ-point phonons, permittivity and Born charges with their ground state (5 atoms, 250 k-points, further k-points of its own for the field's response): 31 s on 4 vCPUs (Intel Xeon).", "pydefect, finite-size charge corrections, 20 runs: 2 to 9 s each on 4 vCPUs, summing to 60 s.", "Its runs, timed or not, include those on the perfect crystal, and the semilocal search for the defect's structures."]}}